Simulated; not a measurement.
{"formula": "Ag5Au", "space_group": "P4/mmm", "property": "plasma frequency and Fermi velocity", "method": {"name": "r²SCAN", "program": "The DFT code and BoltzTraP2 26.3.1", "known_error": "In our tests on 28 metals, its plasma frequencies missed the measured ones by 13% in the median and were mostly too high, most of all in the magnets Fe and FeSn, at 1.7 and 2.6 times the measured."}, "notes": ["BoltzTraP2 interpolated the bands from 459 irreducible k-points. The sums over the Fermi surface are at 300 K, without spin–orbit coupling. The plasma frequency is Drude's, unscreened. All electrons are taken to have one mean free path λ, which isn't calculated. Correlations that make electrons heavier are left out."], "caution": "The crystal's structure or ground state is in some doubt; see the notes after the results.", "values": {"plasma_frequency_eV": 8.53, "rms_fermi_velocity_1e5_m_per_s": 13.7, "resistivity_times_mean_free_path_1e-16_ohm_m2": 9.58, "lowest_plasma_frequency_eV": 8.24, "highest_plasma_frequency_eV": 8.67, "resistivity_times_mean_free_path_along_best_axis_1e-16_ohm_m2": 9.15, "resistivity_times_mean_free_path_along_worst_axis_1e-16_ohm_m2": 10.5}, "structure": {"cell": {"a": 2.897, "c": 12.383}, "sites": [["Ag", "1a", 0, 0, 0], ["Ag", "2g", 0, 0, 0.3326], ["Ag", "2h", 0.5, 0.5, 0.1664], ["Au", "1d", 0.5, 0.5, 0.5]], "relaxed_in": "r²SCAN", "starting_structure": "a calculated one from the Alexandria database"}, "ground_state": {"method": "r²SCAN", "program": "dft", "energy_above_hull_meV_per_atom": 15, "magnetic_order": "none"}, "notes_on_the_results": {"notes": ["The plasma frequency is 8.67 eV in the ab plane and 8.24 along c, with a root mean square of 8.53. On their own k-mesh, these sums have 0.26 states per eV and atom at the Fermi level.", "The resistivity times λ is 9.15 × 10⁻¹⁶ Ω m² in the ab plane and 10.5 along c, with a harmonic mean of 9.58.", "The remaining notes are on the crystal's structure and ground state.", "Another structure of this formula, one from Alexandria in space group Cmmm, lies 11 meV per atom below the crystal."]}, "run_times": {"this_property": ["r²SCAN single point with band energies, 4 runs (6 atoms, 400 k-points): from 17 s (bands at 84 k-points) to 33 s (bands at 320 k-points) on 4 vCPUs (Intel Xeon), summing to 99 s.", "r²SCAN single point with band energies (6 atoms, 400 k-points, bands at 459 k-points): 10 s on 16 vCPUs (AMD EPYC).", "BoltzTraP2, band interpolation and Boltzmann transport, 3 runs (6 atoms, 6 bands): from 11 s (84 irreducible k-points) to 16 s (459 irreducible k-points) on 4 vCPUs (AMD EPYC), summing to 39 s.", "Together these used 12 vCPU-minutes."]}}